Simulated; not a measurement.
{"formula": "Y2Cu3Zn4Al", "space_group": "P-4m2", "property": "optical response and colour of a metal", "method": {"name": "r²SCAN", "program": "dft", "known_error": "In our tests on 21 metals, its reflectance near 633 nm missed the measured one by 4 percentage points in the median, but by 19 to 28 in copper, TiN and AuAl₂, and in an earlier test by 38 in VN."}, "notes": ["The spectrum is that of independent particles, without local fields or spin–orbit coupling. The free electrons' damping isn't calculated, but taken as 0.1 eV. The transitions between bands are smeared by 0.1 eV, and their lifetimes, which would smooth peaks and dips, are left out.", "A reflectance is a flat surface's at normal incidence, and the colour is that of its mirror reflection in daylight. They and ε are means over polarisations. The film is free-standing and has that mean ε, and the sunlight is AM1.5G. The sphere is far smaller than the wavelength, and a value for a range is a mean over photon energy.", "r²SCAN puts the filled d bands of Cu too high, so any transitions from them begin too low, in a true metal by some tenths of an eV.", "The lowest plasmon is taken as the first energy at which ε₁ rises through zero with an ε₂ under 2, or under 5 if that zero is sharp. The strongest peak of energy loss can lie far higher. Over 8 eV ε₁ often grazes zero, so the plasmon can be many eV wide, and another zero could have counted. Its energy hasn't been tested against measurement."], "structure": {"cell": {"a": 3.977, "c": 10.744}, "sites": [["Y", "2g", 0, 0.5, 0.2541], ["Cu", "1a", 0, 0, 0], ["Cu", "2g", 0, 0.5, 0.6357], ["Zn", "1c", 0.5, 0.5, 0.5], ["Zn", "1d", 0, 0, 0.5], ["Zn", "2g", 0, 0.5, 0.8583], ["Al", "1b", 0.5, 0.5, 0]], "relaxed_in": "r²SCAN", "starting_structure": "a calculated one from the Alexandria database"}, "values": {"unscreened_plasma_energy_of_free_electrons_eV": 5.96, "least_unscreened_plasma_energy_over_polarisations_eV": 4.36, "polarisation_of_plasmon_and_onset": "across c", "lowest_plasmon_eV": 13.29, "interband_onset_eV": null, "reflectance_percent": {"450 nm": 42, "550 nm": 66, "633 nm": 76, "650 nm": 77}, "permittivity_at_633_nm": {"ε1": -12, "ε2": 7.8}, "interband_ε2": {"0.5 eV": 107, "0.75 eV": 50, "1 eV": 29, "1.25 eV": 20, "1.5 eV": 11, "2 eV": 7.0, "3 eV": 7.5, "5 eV": 6.9}, "plasmonic_quality_−ε1/ε2_at_633_nm": 1.6, "colour_CIELAB": {"L*": 84, "a*": 2, "b*": 23, "C*": 23}, "sunlight_absorbed_by_an_opaque_piece_percent": 27, "daylight_through_a_10_nm_film_percent": 48, "width_of_hyperbolic_range_eV": 0.0, "absorption_of_a_small_sphere_in_water_um2_per_um3": {"400 to 700 nm": 30, "700 to 1350 nm": 2.8}, "mean_interband_ε2_from_800_to_2500_nm": 37}, "ground_state": {"method": "r²SCAN", "program": "dft", "energy_above_hull_meV_per_atom": 77, "magnetic_order": "none"}, "notes_on_the_results": {"notes": ["The free electrons' plasma energy is 5.96 eV (6.6 across c and 4.4 along c). The plasmon is given for light polarised across c, where the crystal conducts best. That polarisation's ε₁ first rises through zero at 3.34 eV, but with an ε₂ of 7.8 that is too damped to count as a plasmon. The lowest zero that is sharp, or has little loss, is the plasmon at 13.29 eV.", "Up to 8 eV, the mean ε₂ of the transitions between bands has a local peak of 11 at 3.8 eV. For light polarised across c, the ε₂ of the transitions between bands is already over 1 at 0.3 eV, the lowest energy that is looked at, so no onset is given. A clear window, in which it stays under 1 just above the plasmon, is looked for only where the plasmon lies under 5 eV.", "At 633 nm, depending on the polarisation, it reflects 78% across c and 70% along c, a contrast of 8 points.", "Between 0.5 and 5 eV, a small sphere of it in water absorbs with its most prominent peak at 2.54 eV, where its cross-section for each volume is 42 μm² per μm³ and ε is −4.1 + 5.7i for the polarisation that absorbs most. By 5 eV that cross-section has risen further, to 78. The sphere's plasmon needs ε₁ near −3.5 and a small ε₂.", "From 2.53 eV to 3.34 eV, ε₁ is negative for one polarisation and positive for another, and that is the widest of several such stretches. But to count as hyperbolic it has to be larger in size than ε₂ in both, and no such range is 0.05 eV wide. Within that stretch it comes nearest at 2.90 eV, where ε is −1.2 + 6.7i across c and 1.6 + 8.1i along c."]}, "run_times": {"this_property": ["r²SCAN single point with independent-particle optics (10 atoms, 384 k-points, 192-point k-mesh for the optics, 130 bands, k·p interpolation between the k-points): 82 s on 4 vCPUs (AMD EPYC)."]}}